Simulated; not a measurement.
{"formula": "GdPdBi", "space_group": "F-43m", "property": "orbital make-up of the electronic states", "method": {"name": "r²SCAN+rVV10, with Löwdin's projections of the states", "program": "our DFT code", "known_error": "In our tests on 61 crystals, our DFT code and VASP agreed within 0.05 eV on a centre and 1 point on a share nine times in ten, but another choice of orbitals often changes a share by 10 to 60% of itself, and typically moves a centre by 0.1 eV, or by 0.3 for an early metal's d and 0.7 for a metal's p."}, "notes": ["Our DFT code projects the states on free atoms' orbitals, made orthogonal by Löwdin's method, and our own script averages over energy, so counts and shares are approximate.", "A shell's centre is the mean energy of the middle 80% of its filled states, over all its element's atoms, and its marks are the means around their 10% and 90% points. Its count includes its share of the bonds, so a formally empty shell has one too.", "r²SCAN puts Gd's filled 4f states about 3 eV too high, and its empty ones too low.", "Energies are from the valence-band top, and states are counted down to −12 eV, or −17 for Gd 5d, Bi 6s and Bi 6p. A shell may have gaps between its marks, so its centre is a mean and needn't be a level. Weight in a distant band can pull a mark far out, and the centre too.", "The shares of the highest filled and the lowest empty state are means over any states that are degenerate with them. Those within 0.3 eV can differ, since a flatter band nearby can outweigh that state.", "The rest of the states lies in shells that aren't named, such as most elements' outer s, or in no orbital, as between the atoms. Most metals' empty p shells aren't projected on, so their neighbours' counts and shares take in part of that weight.", "The d shell of Gd is wide enough to take in part of the neighbours' states, so its weight in the filled states can be too high.", "These states are calculated without spin–orbit coupling, which would split Bi 6p and Gd 4f, and could mix or swap the make-up of the band edges.", "The remaining notes are on the crystal's structure and ground state.", "The ground state's two gaps alone don't show whether spin–orbit coupling has inverted the bands.", "Without spin–orbit coupling, the gap in r²SCAN+rVV10 of a compound of Pb, Bi or Po can be far wider than the real one, as it is in PbTe and Bi₂Te₃.", "With spin–orbit coupling a gap in r²SCAN+rVV10 is usually too narrow, unless the bands are inverted, so it needn't be nearer the real one than the gap without.", "r²SCAN+rVV10 can choose the wrong magnetic order, or give one to a crystal that really has none."], "structure": {"cell": {"a": 6.694}, "sites": [["Gd", "4a", 0, 0, 0], ["Pd", "4c", 0.25, 0.25, 0.25], ["Bi", "4b", 0.5, 0.5, 0.5]], "relaxed_in": "r²SCAN+rVV10", "starting_structure": "a calculated one from the Materials Project"}, "values": {"filled_shells": {"Gd 5d": {"electrons_per_atom": 2.1, "centre_eV": -2.77, "lower_mark_eV": null, "upper_mark_eV": -1.0}, "Gd 4f": {"electrons_per_atom": 7.1, "centre_eV": -5.78, "lower_mark_eV": -5.8, "upper_mark_eV": -5.7}, "Pd 4d": {"electrons_per_atom": 9.3, "centre_eV": -3.69, "lower_mark_eV": -4.6, "upper_mark_eV": -2.4}, "Bi 6s": {"electrons_per_atom": 1.6, "centre_eV": -11.48, "lower_mark_eV": -11.8, "upper_mark_eV": -8.4}, "Bi 6p": {"electrons_per_atom": 3.6, "centre_eV": -3.01, "lower_mark_eV": -4.9, "upper_mark_eV": -1.2}}, "shares_within_0.3_eV_of_the_valence_band_top_percent": {"Gd 5d": 54, "Bi 6p": 30, "Pd 4d": 5, "Gd 4f": 5, "the rest": 5}, "shares_within_0.3_eV_of_the_conduction_band_bottom_percent": {"Gd 5d": 57, "Pd 4d": 16, "Bi 6p": 15, "Gd 4f": 4, "Bi 6s": 1, "the rest": 7}, "shares_of_the_highest_filled_state_percent": {"Gd 5d": 61, "Bi 6p": 25, "Gd 4f": 7, "Pd 4d": 2, "the rest": 5}, "shares_of_the_lowest_empty_state_percent": {"Gd 5d": 59, "Pd 4d": 20, "Bi 6p": 14, "Gd 4f": 1, "the rest": 6}}, "ground_state": {"method": "r²SCAN+rVV10", "program": "our DFT code", "energy_above_hull_meV_per_atom": 0, "magnetic_order": "antiferromagnetic"}, "notes_on_the_results": {"notes": ["Part of Gd 5d lies far down, among the s bands, which pull its lower mark down to −7.3 eV, so that isn't given as a value."]}, "run_times": {"this_property": ["Our DFT code, r²SCAN+rVV10 single point with density of states (6 atoms, 7×7×7 k-mesh, 14×14×14 k-mesh for the density of states, spin-polarised): 44 s on 16 vCPUs (AMD EPYC)."]}}